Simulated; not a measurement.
{"formula": "Cs2B12Br12", "space_group": "R-3", "property": "electric field gradients and quadrupole couplings", "method": {"name": "r²SCAN+rVV10", "program": "dft", "known_error": "In our tests on 74 crystals, 83 quadrupole couplings of various elements lay typically 10% from the measured ones, and within 25% four times in five, though small ones can be far off."}, "notes": ["The gradients are for atoms at rest. Vzz is the tensor's principal value of largest size. A coupling is the size of eQVzz/h, for the isotope's tabulated quadrupole moment Q (Stone, IAEA, INDC(NDS)-0833, 2021). A site's number counts its element's sites in the structure's order.", "The remaining notes are on the crystal's structure and ground state.", "The gap in r²SCAN+rVV10 is typically 20 to 30% too narrow, by our tests."], "structure": {"cell": {"a": 9.819, "c": 46.512}, "sites": [["Cs", "6c", 0, 0, 0.1269], ["Cs", "6c", 0, 0, 0.2874], ["B", "18f", 0.0218, 0.1142, 0.529], ["B", "18f", 0.034, 0.9163, 0.9712], ["B", "18f", 0.036, 0.1839, 0.493], ["B", "18f", 0.0549, 0.8641, 0.0069], ["Br", "18f", 0.0162, 0.745, 0.1833], ["Br", "18f", 0.0409, 0.2582, 0.6508], ["Br", "18f", 0.0436, 0.2446, 0.5622], ["Br", "18f", 0.0713, 0.8192, 0.9377]], "relaxed_in": "r²SCAN+rVV10", "starting_structure": "a calculated one from the Materials Project"}, "values": {"sites": {"Cs1": {"Vzz_1e21_V_per_m2": -0.57, "asymmetry": 0.0, "isotope": "133Cs", "quadrupole_coupling_size_MHz": 0.047, "highest_NQR_line_MHz": 0.01}, "Cs2": {"Vzz_1e21_V_per_m2": 3.01, "asymmetry": 0.0, "isotope": "133Cs", "quadrupole_coupling_size_MHz": 0.249, "highest_NQR_line_MHz": 0.053}, "B1": {"Vzz_1e21_V_per_m2": 0.68, "asymmetry": 0.1, "isotope": "11B", "quadrupole_coupling_size_MHz": 0.665, "highest_NQR_line_MHz": 0.333}, "B2": {"Vzz_1e21_V_per_m2": 0.82, "asymmetry": 0.03, "isotope": "11B", "quadrupole_coupling_size_MHz": 0.802, "highest_NQR_line_MHz": 0.401}, "B3": {"Vzz_1e21_V_per_m2": 0.84, "asymmetry": 0.05, "isotope": "11B", "quadrupole_coupling_size_MHz": 0.82, "highest_NQR_line_MHz": 0.41}, "B4": {"Vzz_1e21_V_per_m2": 0.72, "asymmetry": 0.08, "isotope": "11B", "quadrupole_coupling_size_MHz": 0.703, "highest_NQR_line_MHz": 0.352}, "Br1": {"Vzz_1e21_V_per_m2": 51.4, "asymmetry": 0.1, "Vzz_axis": "towards a neighbouring B", "isotope": "79Br", "quadrupole_coupling_size_MHz": 383, "highest_NQR_line_MHz": 192}, "Br2": {"Vzz_1e21_V_per_m2": 53.0, "asymmetry": 0.09, "Vzz_axis": "towards a neighbouring B", "isotope": "79Br", "quadrupole_coupling_size_MHz": 395, "highest_NQR_line_MHz": 198}, "Br3": {"Vzz_1e21_V_per_m2": 53.2, "asymmetry": 0.06, "Vzz_axis": "towards a neighbouring B", "isotope": "79Br", "quadrupole_coupling_size_MHz": 397, "highest_NQR_line_MHz": 199}, "Br4": {"Vzz_1e21_V_per_m2": 52.4, "asymmetry": 0.11, "Vzz_axis": "towards a neighbouring B", "isotope": "79Br", "quadrupole_coupling_size_MHz": 391, "highest_NQR_line_MHz": 196}}}, "ground_state": {"method": "r²SCAN+rVV10", "program": "dft", "energy_above_hull_meV_per_atom": 0, "magnetic_order": "none"}, "notes_on_the_results": {"notes": ["By Löwdin's projections, Br2's p orbital along the axis of Vzz holds 1.36 electrons, and the two across it 1.90 each on average; Br3's p orbital along the axis of Vzz holds 1.36 electrons, and the two across it 1.91 each on average; Br4's p orbital along the axis of Vzz holds 1.36 electrons, and the two across it 1.89 each on average. These counts move charge from anions to cations, so they compare only between sites with like neighbours, and to about 0.03 electron. In our tests such counts followed large changes of a gradient, but not always those of about 10%."]}, "run_times": {"this_property": ["r²SCAN+rVV10 single point with electric field gradients (52 atoms, 32 k-points): 29 s on 16 vCPUs (AMD EPYC).", "r²SCAN+rVV10 single point (52 atoms, 32 k-points): 35 s on 16 vCPUs (AMD EPYC).", "Together these used 17 vCPU-minutes."]}}